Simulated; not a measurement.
{"formula": "Fe5NiRh6", "space_group": "Cmmm", "property": "plasma frequency and Fermi velocity", "method": {"name": "r²SCAN", "program": "The DFT code and BoltzTraP2 26.3.1", "known_error": "In our tests on 28 metals, its plasma frequencies missed the measured ones by 13% in the median and were mostly too high, most of all in the magnets Fe and FeSn, at 1.7 and 2.6 times the measured."}, "notes": ["BoltzTraP2 interpolated the bands from 605 irreducible k-points. The sums over the Fermi surface are at 300 K, without spin–orbit coupling. The plasma frequency is Drude's, unscreened. All electrons are taken to have one mean free path λ, which isn't calculated. Correlations that make electrons heavier are left out.", "These are the figures of the magnetic order that is given, and can change much with that order.", "The remaining notes are on the crystal's structure and ground state.", "r²SCAN can give a metal moments that are too large, or that the real one lacks, and can choose the wrong order."], "caution": "The crystal's structure or ground state is in some doubt; see the notes after the results.", "structure": {"cell": {"a": 4.21, "b": 12.651, "c": 5.984}, "sites": [["Fe", "2a", 0, 0, 0], ["Fe", "4i", 0, 0.3333, 0], ["Fe", "4j", 0, 0.3379, 0.5], ["Ni", "2d", 0, 0, 0.5], ["Rh", "4l", 0, 0.5, 0.2436], ["Rh", "8n", 0, 0.1688, 0.2498]], "relaxed_in": "r²SCAN", "starting_structure": "a calculated one from the Alexandria database"}, "values": {"plasma_frequency_eV": 4.89, "rms_fermi_velocity_1e5_m_per_s": 4.86, "resistivity_times_mean_free_path_1e-16_ohm_m2": 16.0, "lowest_plasma_frequency_eV": 4.69, "highest_plasma_frequency_eV": 5.0, "resistivity_times_mean_free_path_along_best_axis_1e-16_ohm_m2": 14.8, "resistivity_times_mean_free_path_along_worst_axis_1e-16_ohm_m2": 18.3, "spin_polarisation_of_current_percent": 82}, "ground_state": {"method": "r²SCAN", "program": "dft", "energy_above_hull_meV_per_atom": 0, "magnetic_order": "ferromagnetic"}, "notes_on_the_results": {"notes": ["The plasma frequency is 5.00 eV along c, 4.99 along b and 4.69 along a, with a root mean square of 4.89.", "The resistivity times λ is 14.8 × 10⁻¹⁶ Ω m² along c, 15.2 along b and 18.3 along a, with a harmonic mean of 16.0.", "The mean plasma frequency is 4.67 eV for the majority spin and 1.46 eV for the minority spin, which add in squares. In these sums the two spins have 0.08 and 0.44 states per eV and atom, with root-mean-square velocities of 11.8 and 1.57 × 10⁵ m/s. With one relaxation time, the current's spin polarisation is 82%, in favour of the majority spin.", "The remaining notes are on the crystal's structure and ground state.", "The crystal's relaxation moved far from the starting structure.", "The ground state leaves out spin–orbit coupling, which is strong on Rh, and can change or remove the moments, and with them the order and any gap."]}, "run_times": {"this_property": ["r²SCAN single point with band energies, 6 runs (12 atoms, 540 k-points, spin-polarised): from 57 s (bands at 303 k-points) to 92 s (bands at 320 k-points) on 16 vCPUs (Intel Xeon), summing to 7.0 min.", "BoltzTraP2, band interpolation and Boltzmann transport, 3 runs (12 atoms, 17 bands): from 37 s (228 irreducible k-points) to 44 s (99 irreducible k-points) on 4 vCPUs (AMD EPYC), summing to 2.1 min.", "Together these used 2.0 vCPU-hours."]}}